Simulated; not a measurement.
{"material": "HfSi₂ on 4H-SiC(0001)", "family": "contacts to silicon carbide", "design": {"semiconductor": "4H-SiC", "face": "(0001)", "contact": "HfSi2"}, "name": "HfSi₂ on 4H-SiC(0001)", "semiconductor": "4H-SiC", "semiconductor_face": "(0001)", "contact": "HfSi2", "contact_structure": "C49", "contact_space_group": "Cmcm", "spin": "none, so any magnetic order is left out", "terminating_element": null, "segregated_element": null, "method": "Periodic cells of alternating semiconductor and contact, each with two interfaces and its own orientation of the contact, which takes the strain. The learned potential PET-MAD chose each cell's endings and arrangement. Our DFT code then relaxed all but the semiconductor's middle in r²SCAN (PAW, 480 eV). A barrier joins r²SCAN's Fermi level to the bulk's HSE06 band edges through the electrostatic potential in that middle, with spin–orbit coupling in the valence edge. It is the named face's, and the interface energy is the mean of that face's and the opposite one's. The interface energy is against the bulk semiconductor and the strained contact, whose strain energy is the learned potential's, at the chemical potentials given, which are in the middle of any range that is left free, and against the pure element for any added atoms. That with no reservoir has each cell at the potentials that favour it least, of those that the two crystals allow. A relaxation has settled once its forces are under 0.12 eV/Å and the next step promises under 0.03 eV, or once they are under 0.35 eV/Å and two steps have gained under 0.03 eV.", "check_against_measurements": {"summary": "This method failed its comparison with measurements on such contacts. Against 8 published barriers of cleanly laid or reacted contacts on bare 6H-SiC, it was 0.39 eV off (root mean square), and 0.18 eV too high on average. Seven more, on oxygen-covered 3C-SiC, were 0.71 eV too low. Over all 15, the difference between two contacts was 0.51 eV off, which is worse than the 0.41 eV of predicting none, and had the right sign in only 12 of 23 pairs that differ by 0.2 eV or more. Most compounds, and interface energies, are unchecked. The calculated gaps are 0.11 to 0.14 eV under the measured ones in Hara's thesis (Kyoto University). So these values are this method's, and aren't known to be a real contact's.", "properties": {}}, "notes": ["with one cell, the barrier is that of the arrangement found, and another search could give a different one", "on this polar face the barrier is rough, as the potential's slope in the semiconductor's middle is followed in a straight line to the face", "every interface is clean and at 0 K; the search lets the outer 3 to 4 Å of each crystal mix, which for a reactive metal can take up most or all of the contact, as that may be only 11 Å thick", "the search is short and can miss the lowest arrangement, and the barriers have no image lowering or band bending", "the k-mesh is shifted to leave out the zone's centre, so states at a band's very edge aren't sampled; a negative barrier means that the Fermi level lies in the band, and its size is rough", "VASP supplied the band edges' small steps from the k-mesh to the true extrema, and the spin–orbit shift", "the search could add or remove outer atoms, so the element that meets the contact needn't be the one that usually ends this face"], "electron_barrier_eV": 1.33, "hole_barrier_eV": 1.8, "hse06_band_gap_eV": 3.14, "interface_energy_J_per_m2": 1.75, "interface_energy_with_no_reservoir_J_per_m2": 2.1, "values_are": "means over the cells", "cells_without_a_result": 0, "barrier_standard_error_eV": 0.27, "barrier_standard_error_is": "from the 0.27 eV by which such a contact's cells usually scatter", "chemical_potentials_against_the_elements_eV": {"Si": -0.36, "C": -0.36, "Hf": -0.98}, "cells": [{"contact_face": "(010)", "contact_strains_percent": [3.2, -0.7], "area_angstrom2": 41.0, "formula": "C45Hf17Si74", "electron_barrier_eV": 1.33, "hole_barrier_eV": 1.8, "interface_energy_J_per_m2": 1.75, "rough_electron_barrier_at_the_opposite_face_eV": 0.48, "k_mesh": [6, 4, 1], "largest_force_eV_per_angstrom": 0.111, "relaxation_settled": true, "thickest_mixed_layer_angstrom": 0.0, "contact_atoms": 46, "contact_atoms_over_3.6_angstrom_from_the_semiconductors": 36, "structure_from_the_learned_potential": {"lattice_angstrom": [[0.0, 5.327, 0.0], [-7.689, -2.664, 0.0], [-3.085, -3.083, 41.376]], "species": ["Si", "Si", "Si", "Si", "Si", "Si", "Hf", "Hf", "Hf", "Hf", "Hf", "C", "C", "C", "C", "C", "Si", "Si", "Si", "Si", "Si", "C", "C", "C", "C", "C", "Si", "Si", "Si", "Si", "Si", "C", "C", "C", "C", "C", "Si", "Si", "Si", "Si", "Si", "C", "C", "C", "C", "C", "Si", "Si", "Si", "Si", "Si", "C", "C", "C", "C", "C", "Si", "Si", "Si", "Si", "Si", "C", "C", "C", "C", "C", "Si", "Si", "Si", "Si", "Si", "C", "C", "C", "C", "C", "Si", "Si", "Si", "Si", "Si", "C", "C", "C", "C", "C", "Si", "Si", "Si", "Si", "Si", "C", "C", "C", "C", "C", "Si", "Si", "Si", "Si", "Si", "Si", "Si", "Si", "Si", "Si", "Hf", "Hf", "Hf", "Si", "Si", "Si", "Si", "Si", "Si", "Hf", "Hf", "Hf", "Si", "Si", "Si", "Si", "Si", "Si", "Hf", "Hf", "Hf", "Si", "Si", "Si", "Si", "Si", "Si", "Hf", "Hf", "Hf"], "cartesian_positions_angstrom": [[-6.918, 2.237, -14.415], [-6.897, -0.419, -14.415], [-4.454, -0.449, -14.27], [-4.475, 2.222, -14.257], [-1.668, -0.444, -14.258], [-1.657, 2.213, -14.255], [-3.072, 3.533, -12.262], [-6.087, -1.791, -12.221], [-0.06, 3.541, -12.22], [-4.624, 0.861, -11.963], [-1.533, 0.865, -11.95], [-7.69, 2.658, -10.41], [-6.153, -0.006, -10.411], [-4.611, 2.672, -10.401], [-3.077, -0.019, -10.396], [-1.543, 2.673, -10.398], [-6.176, 1.781, -9.751], [-7.666, -0.882, -9.751], [-4.611, -0.912, -9.734], [-3.078, 1.792, -9.736], [-1.542, 4.415, -9.732], [-6.152, 1.774, -7.879], [-7.691, -0.891, -7.879], [-4.616, -0.889, -7.869], [-3.077, 1.773, -7.872], [-1.537, 4.439, -7.868], [-1.537, 0.886, -7.233], [-7.688, 0.884, -7.231], [-4.617, 0.886, -7.233], [-6.154, -1.779, -7.231], [-3.076, 3.551, -7.226], [-1.538, 0.888, -5.354], [-6.152, -1.778, -5.353], [-7.689, 0.886, -5.353], [-3.076, 3.551, -5.35], [-4.614, 0.888, -5.354], [-7.69, -0.889, -4.716], [-4.615, -0.888, -4.717], [-6.152, 1.774, -4.716], [-1.538, 4.439, -4.717], [-3.076, 1.774, -4.717], [-7.69, -0.888, -2.836], [-4.614, -0.888, -2.836], [-6.152, 1.776, -2.836], [-1.538, 4.44, -2.836], [-3.076, 1.776, -2.836], [-6.152, 0.0, -2.205], [-3.076, 0.0, -2.205], [-4.614, 2.664, -2.205], [0.0, 0.0, -2.205], [-1.538, 2.664, -2.205], [-6.152, 0.0, -0.312], [-3.076, 0.0, -0.312], [-4.614, 2.664, -0.312], [0.0, 0.0, -0.312], [-1.538, 2.664, -0.312], [-7.69, -0.888, 0.312], [-4.614, -0.888, 0.312], [-6.152, 1.776, 0.312], [-1.538, 4.44, 0.312], [-3.076, 1.776, 0.312], [-7.69, -0.888, 2.199], [-4.614, -0.888, 2.199], [-6.152, 1.776, 2.199], [-1.538, 4.44, 2.199], [-3.076, 1.776, 2.199], [-1.538, 0.888, 2.83], [-6.152, -1.776, 2.83], [-7.69, 0.888, 2.83], [-3.076, 3.552, 2.83], [-4.614, 0.888, 2.83], [-1.539, 0.889, 4.726], [-6.151, -1.773, 4.725], [-7.688, 0.889, 4.73], [-3.073, 3.553, 4.726], [-4.614, 0.89, 4.73], [-7.691, -0.89, 5.348], [-4.611, -0.89, 5.347], [-6.151, 1.781, 5.351], [-1.536, 4.443, 5.35], [-3.076, 1.778, 5.349], [-4.61, -0.893, 7.238], [-7.691, -0.893, 7.239], [-3.075, 1.784, 7.242], [-1.538, 4.447, 7.243], [-6.152, 1.782, 7.246], [-6.151, 0.001, 7.85], [-1.532, 2.672, 7.864], [-3.08, 0.009, 7.864], [-7.691, 2.66, 7.888], [-4.612, 2.66, 7.886], [-6.152, -0.001, 9.718], [-1.516, 2.684, 9.76], [-3.099, 0.019, 9.761], [-4.604, 2.649, 9.812], [-0.01, 5.312, 9.815], [-4.641, -0.886, 10.372], [-7.663, -0.886, 10.374], [-3.028, 1.791, 10.411], [-1.587, 4.455, 10.415], [-6.15, 1.737, 10.444], [-4.826, -0.876, 12.711], [-7.467, -0.875, 12.712], [-2.353, 1.811, 12.719], [-2.266, 4.458, 12.72], [-6.14, 1.261, 12.805], [-3.605, 0.482, 14.737], [-1.008, 3.143, 14.739], [-6.148, 3.148, 14.775], [-1.02, 0.472, 15.444], [-3.595, 3.131, 15.455], [-6.151, 0.482, 15.531], [-2.305, 4.472, 16.989], [-7.436, -0.874, 17.018], [-4.866, 1.813, 17.033], [-2.306, 1.811, 17.761], [-7.438, 1.793, 17.768], [-4.864, -0.857, 17.77], [-3.584, 3.139, 19.856], [-1.024, 0.472, 19.854], [-6.149, 0.473, 19.856], [-1.024, 3.131, 19.858], [-6.151, 3.133, 19.853], [-3.585, 0.474, 19.856], [-2.304, 4.467, 21.948], [-7.428, -0.868, 21.946], [-4.87, 1.807, 21.945], [-2.306, 1.802, 22.676], [-7.422, 1.786, 22.685], [-4.877, -0.847, 22.687], [-1.021, 3.132, 24.222], [-6.15, 3.131, 24.23], [-3.591, 0.476, 24.225], [-0.998, 0.476, 24.922], [-6.151, 0.465, 25.099], [-3.613, 3.132, 24.922]]}, "structure_relaxed_in_r2scan": {"lattice_angstrom": [[0.0, 5.327, 0.0], [-7.689, -2.664, 0.0], [-3.097, -3.13, 41.561]], "species": ["Si", "Si", "Si", "Si", "Si", "Si", "Hf", "Hf", "Hf", "Hf", "Hf", "C", "C", "C", "C", "C", "Si", "Si", "Si", "Si", "Si", "C", "C", "C", "C", "C", "Si", "Si", "Si", "Si", "Si", "C", "C", "C", "C", "C", "Si", "Si", "Si", "Si", "Si", "C", "C", "C", "C", "C", "Si", "Si", "Si", "Si", "Si", "C", "C", "C", "C", "C", "Si", "Si", "Si", "Si", "Si", "C", "C", "C", "C", "C", "Si", "Si", "Si", "Si", "Si", "C", "C", "C", "C", "C", "Si", "Si", "Si", "Si", "Si", "C", "C", "C", "C", "C", "Si", "Si", "Si", "Si", "Si", "C", "C", "C", "C", "C", "Si", "Si", "Si", "Si", "Si", "Si", "Si", "Si", "Si", "Si", "Hf", "Hf", "Hf", "Si", "Si", "Si", "Si", "Si", "Si", "Hf", "Hf", "Hf", "Si", "Si", "Si", "Si", "Si", "Si", "Hf", "Hf", "Hf", "Si", "Si", "Si", "Si", "Si", "Si", "Hf", "Hf", "Hf"], "cartesian_positions_angstrom": [[-6.914, 2.259, -14.462], [-6.892, -0.407, -14.456], [-4.407, -0.413, -14.355], [-4.409, 2.243, -14.353], [-1.701, -0.42, -14.356], [-1.709, 2.242, -14.353], [-3.072, 3.564, -12.192], [-6.097, -1.763, -12.205], [-0.046, 3.566, -12.214], [-4.61, 0.899, -12.04], [-1.548, 0.888, -12.04], [-7.684, 2.66, -10.412], [-6.155, -0.002, -10.409], [-4.611, 2.676, -10.401], [-3.072, -0.013, -10.396], [-1.532, 2.673, -10.403], [-6.164, 1.782, -9.774], [-7.675, -0.881, -9.774], [-4.616, -0.895, -9.756], [-3.073, 1.791, -9.768], [-1.53, 4.43, -9.758], [-6.151, 1.776, -7.882], [-7.688, -0.889, -7.883], [-4.615, -0.886, -7.873], [-3.076, 1.776, -7.881], [-1.536, 4.442, -7.875], [-1.536, 0.89, -7.244], [-7.688, 0.887, -7.244], [-4.615, 0.89, -7.244], [-6.153, -1.777, -7.242], [-3.075, 3.554, -7.243], [-1.539, 0.889, -5.352], [-6.153, -1.775, -5.35], [-7.69, 0.889, -5.351], [-3.076, 3.551, -5.353], [-4.615, 0.888, -5.351], [-7.69, -0.887, -4.722], [-4.613, -0.888, -4.722], [-6.152, 1.777, -4.722], [-1.539, 4.44, -4.722], [-3.077, 1.776, -4.722], [-7.69, -0.888, -2.836], [-4.614, -0.888, -2.836], [-6.152, 1.776, -2.836], [-1.538, 4.44, -2.836], [-3.076, 1.776, -2.836], [-6.152, 0.0, -2.205], [-3.076, 0.0, -2.205], [-4.614, 2.664, -2.205], [0.0, 0.0, -2.205], [-1.538, 2.664, -2.205], [-6.152, 0.0, -0.312], [-3.076, 0.0, -0.312], [-4.614, 2.664, -0.312], [0.0, 0.0, -0.312], [-1.538, 2.664, -0.312], [-7.69, -0.888, 0.312], [-4.614, -0.888, 0.312], [-6.152, 1.776, 0.312], [-1.538, 4.44, 0.312], [-3.076, 1.776, 0.312], [-7.69, -0.888, 2.199], [-4.614, -0.888, 2.199], [-6.152, 1.776, 2.199], [-1.538, 4.44, 2.199], [-3.076, 1.776, 2.199], [-1.538, 0.888, 2.83], [-6.152, -1.776, 2.83], [-7.69, 0.888, 2.83], [-3.076, 3.552, 2.83], [-4.614, 0.888, 2.83], [-1.539, 0.889, 4.719], [-6.15, -1.776, 4.719], [-7.689, 0.889, 4.725], [-3.072, 3.552, 4.719], [-4.614, 0.888, 4.724], [-7.69, -0.891, 5.346], [-4.61, -0.892, 5.347], [-6.151, 1.78, 5.353], [-1.536, 4.444, 5.349], [-3.076, 1.778, 5.349], [-4.608, -0.896, 7.231], [-7.689, -0.893, 7.23], [-3.072, 1.781, 7.235], [-1.538, 4.445, 7.235], [-6.153, 1.781, 7.242], [-6.148, -0.002, 7.847], [-1.529, 2.671, 7.863], [-3.08, 0.007, 7.863], [-7.694, 2.66, 7.887], [-4.608, 2.657, 7.885], [-6.15, -0.006, 9.706], [-1.512, 2.678, 9.751], [-3.097, 0.011, 9.752], [-4.598, 2.65, 9.805], [-0.01, 5.317, 9.81], [-4.642, -0.884, 10.378], [-7.661, -0.882, 10.378], [-3.021, 1.78, 10.41], [-1.587, 4.446, 10.417], [-6.148, 1.737, 10.426], [-4.834, -0.86, 12.716], [-7.488, -0.85, 12.721], [-2.361, 1.8, 12.72], [-2.3, 4.406, 12.721], [-6.159, 1.296, 12.782], [-3.589, 0.468, 14.742], [-1.032, 3.12, 14.756], [-6.153, 3.159, 14.775], [-1.016, 0.448, 15.459], [-3.602, 3.128, 15.486], [-6.153, 0.492, 15.53], [-2.308, 4.478, 17.008], [-7.438, -0.887, 17.025], [-4.876, 1.801, 17.05], [-2.309, 1.808, 17.814], [-7.441, 1.794, 17.817], [-4.87, -0.871, 17.809], [-3.594, 3.134, 19.908], [-1.03, 0.466, 19.907], [-6.16, 0.456, 19.905], [-1.031, 3.132, 19.901], [-6.157, 3.131, 19.903], [-3.59, 0.472, 19.894], [-2.315, 4.466, 22.002], [-7.435, -0.865, 22.002], [-4.881, 1.798, 21.998], [-2.316, 1.797, 22.758], [-7.434, 1.8, 22.773], [-4.884, -0.865, 22.78], [-1.034, 3.124, 24.282], [-6.158, 3.12, 24.313], [-3.591, 0.462, 24.29], [-1.023, 0.464, 25.014], [-6.159, 0.449, 25.166], [-3.604, 3.127, 25.013]]}}], "notes_on_the_results": {"notes": ["the search could add or remove atoms at the chemical potentials given, as if from a reservoir, and the interface energy includes what that gained; had the two crystals been their only source, with pure elements left over, the same cells would give 2.10 J/m², or less if those elements reacted in turn"]}, "run_times": ["structure search with the learned potential PET-MAD (136 atoms): 788 s on 16 vCPUs (AMD EPYC).", "r²SCAN relaxation in our DFT code (136 atoms): 207 s on 16 vCPUs (Intel Xeon).", "r²SCAN single point in our DFT code (136 atoms): 740 s on 16 vCPUs (Intel Xeon)."]}